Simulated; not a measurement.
{"formula": "ThS2", "space_group": "Pnma", "property": "relaxed structure and ground state", "method": {"name": "revPBE", "program": "dft", "in_general": "The crystal is relaxed with density functional theory in a plane-wave PAW code, using revPBE, a GGA functional, with spin. DFT starts from a learned potential's guess (PET-MAD or PET-OMat) where that lies near the starting structure, and from the starting structure too where the guess goes far. A few collinear magnetic orders are tried wherever a moment survives, and the relaxation keeps the starting symmetry unless such an order lowers it. All this is at 0 K, for perfectly ordered crystals, without zero-point energy, spin–orbit coupling, a Hubbard U or long-range dispersion forces."}, "notes": ["Thorium has no stable isotope, so this crystal is radioactive."], "structure": {"cell": {"a": 7.311, "b": 4.337, "c": 8.691}, "sites": [["Th", "4c", 0.2513, 0.25, 0.1146], ["S", "4c", 0.3609, 0.25, 0.4278], ["S", "4c", 0.4745, 0.25, 0.8363]], "relaxed_in": "revPBE", "starting_structure": "a measured one from the Crystallography Open Database", "before_relaxation": {"space_group": "Pnma", "cell": {"a": 7.267, "b": 4.273, "c": 8.615}, "sites": [["Th", "4c", 0.2474, 0.25, 0.1198], ["S", "4c", 0.3597, 0.25, 0.4302], ["S", "4c", 0.4703, 0.25, 0.8338]]}}, "values": {"volume_Å3_per_atom": 22.96, "density_g_per_cm3": 7.14, "formation_energy_eV_per_atom": -1.917, "band_gap_eV": 1.2, "least_direct_gap_eV": 1.2, "magnetic_order": "none"}, "measured": ["Measured at an unlisted temperature: a = 7.267 Å, b = 4.273 Å and c = 8.615 Å (Zeitschrift für Naturforschung A 39, 778, 1984; COD 7222862). The relaxed volume is 3.0% larger. In the measured cell, the relaxed fractional coordinates put every atom within 0.06 Å of its measured place."], "notes_on_the_results": {"notes": ["Relaxed ThS₂: space group Pnma, 12 atoms in the primitive cell, 22.96 Å³ per atom, 7.14 g/cm³", "Neighbours: Th has 9 S at 2.83 to 3.34 Å. S1 has 4 Th (2 at 2.83, 1 at 2.84 and 1 at 2.88 Å). S2 has 5 Th (1 at 2.92, 2 at 2.98 and 2 at 3.34 Å).", "Formation energy: −1.917 eV per atom, from fcc Th (space group Fm-3m) and orthorhombic S₈ (space group Fddd).", "Magnetism: no moments survive from a start with parallel spins.", "Band gap (revPBE): 1.20 eV, direct, at Γ."]}, "run_times": {"this_calculation": ["revPBE single point, 2 runs (12 atoms): 9 s (32 k-points, spin-polarised) and 9 s (144 k-points) on 4 vCPUs (AMD EPYC).", "revPBE relaxation (12 atoms, 72 k-points, 5 steps): 13 s on 4 vCPUs (AMD EPYC).", "revPBE single point with band energies, 2 runs (12 atoms, 32 k-points): 6 s (bands at 14 k-points) and 12 s (bands at 69 k-points) on 4 vCPUs (AMD EPYC).", "Together these used 3.3 vCPU-minutes."]}}